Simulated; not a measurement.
{"formula": "Gd3Ru", "space_group": "Pnma", "property": "Bader charges", "method": {"name": "r²SCAN, with Bader's analysis of the density", "program": "our DFT code", "known_error": "In our tests on over 100 crystals, our DFT code's and VASP's mean charges of an element differed by 0.01 e in the median, and by about 0.3 e at most, in perchlorates, where our DFT code's match a calculation with all the electrons."}, "notes": ["A Bader charge is not an oxidation state: in a salt it's usually smaller, and in an alloy it also counts how the atoms share the space.", "Our own script averages the atoms' charges, and gives any maximum of the density on a bond between two like atoms of a non-metal or metalloid to those atoms.", "Electrons between the atoms, as in an electride, count as an atom's unless the density has a maximum there.", "The remaining notes are on the crystal's structure and ground state.", "r²SCAN can give a metal moments that are too large, or that the real one lacks, and can choose the wrong order."], "caution": "The crystal's structure or ground state is in some doubt; see the notes after the results.", "structure": {"cell": {"a": 7.227, "b": 9.575, "c": 6.329}, "sites": [["Gd", "4c", 0.0453, 0.25, 0.1429], ["Gd", "8d", 0.1716, 0.0671, 0.6701], ["Ru", "4c", 0.3801, 0.25, 0.9461]], "relaxed_in": "r²SCAN", "starting_structure": "a calculated one from the Open Quantum Materials Database"}, "values": {"mean_charges_e": {"Gd": 0.8, "Ru": -2.39}, "mean_basin_volumes_Å3": {"Gd": 25.4, "Ru": 33.4}}, "ground_state": {"method": "r²SCAN", "program": "our DFT code", "energy_above_hull_meV_per_atom": 0, "magnetic_order": "ferromagnetic", "kind_of_order_is_decided_in_this_method": false}, "notes_on_the_results": {"notes": ["The remaining notes are on the crystal's structure and ground state.", "The magnetic order is undecided, since the lowest states are too close to rank with confidence."]}, "run_times": {"this_property": ["Our DFT code, r²SCAN single point with Bader charges (16 atoms, 200 k-points, spin-polarised): 2.2 min on 16 vCPUs (AMD EPYC)."]}}